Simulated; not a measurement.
{"formula": "YAgIn6", "space_group": "Cmmm", "property": "Bader charges", "method": {"name": "r²SCAN, with Bader's analysis of the density", "program": "our DFT code", "known_error": "In our tests on over 100 crystals, our DFT code's and VASP's mean charges of an element differed by 0.01 e in the median, and by about 0.3 e at most, in perchlorates, where our DFT code's match a calculation with all the electrons."}, "notes": ["Sites are numbered by element in the order of the structure's list, and are given only where an element's atoms differ by 0.05 e or more.", "A Bader charge is not an oxidation state: in a salt it's usually smaller, and in an alloy it also counts how the atoms share the space.", "Our own script averages the atoms' charges, and gives any maximum of the density on a bond between two like atoms of a non-metal or metalloid to those atoms.", "Electrons between the atoms, as in an electride, count as an atom's unless the density has a maximum there."], "values": {"mean_charges_e": {"Y": 1.49, "Ag": -0.4, "In": -0.18}, "charges_of_unlike_sites_e": {"In1": -0.16, "In2": -0.15, "In3": -0.23}, "mean_basin_volumes_Å3": {"Y": 17.7, "Ag": 23.2, "In": 26.0}}, "structure": {"cell": {"a": 7.486, "b": 10.846, "c": 4.848}, "sites": [["Y", "2a", 0, 0, 0], ["Ag", "2b", 0.5, 0, 0], ["In", "4e", 0.25, 0.25, 0], ["In", "4h", 0.2993, 0, 0.5], ["In", "4j", 0, 0.2079, 0.5]], "relaxed_in": "r²SCAN", "starting_structure": "a calculated one from the Alexandria database"}, "ground_state": {"method": "r²SCAN", "program": "our DFT code", "energy_above_hull_meV_per_atom": 89, "magnetic_order": "none"}, "run_times": {"this_property": ["Our DFT code, r²SCAN single point with Bader charges (8 atoms, 480 k-points): 23 s on 4 vCPUs (AMD EPYC)."]}}